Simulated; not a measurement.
{"formula": "Ta2Ni3Si", "space_group": "R-3m", "property": "electric field gradients and quadrupole couplings", "method": {"name": "r²SCAN", "program": "our DFT code", "known_error": "In our tests on 74 crystals, none a known magnet or with a U, 83 quadrupole couplings lay typically 10% from the measured ones, but small ones can be far off, and in four salts with nearly degenerate d orbitals Fe's Mössbauer splittings were mostly 1.6 to 3 times too large."}, "notes": ["The gradients are for atoms at rest. Vzz is the tensor's principal value of largest size. A coupling is the size of eQVzz/h, for the isotope's tabulated quadrupole moment Q (Stone, IAEA, INDC(NDS)-0833, 2021).", "Spin–orbit coupling is left out, which can move the gradients at and beside Ta. In our tests it moved some heavy elements' by next to nothing, and Bi's in Bi₂Se₃ by over half.", "The gradient at Ni is less sure than the known error says. In our repeats of gradients over 0.3 × 10²¹ V/m² that passed our other checks, our DFT code's and VASP's sizes differed by over a quarter at 17 of 48 sites of Ni and 12 of 44 of Ir, against 4% of all others.", "The gradients are those of the magnetic state, whose order, uneven filling of the orbitals or slight distortion can give a site a gradient or an asymmetry that the structure's symmetry forbids. Where it makes a site's atoms differ, the largest is given. An NQR line leaves out the hyperfine field of that order, which would split it.", "The remaining notes are on the crystal's structure and ground state.", "r²SCAN can give a metal moments that are too large, or that the real one lacks, and can choose the wrong order."], "caution": "Some of these results are doubtful; see the notes after them.", "values": {"sites": {"Ta": {"Vzz_1e21_V_per_m2": -6.05, "asymmetry": 0.0, "isotope": "181Ta", "quadrupole_coupling_size_MHz": 463, "highest_NQR_line_MHz": 99.3}, "Ni": {"Vzz_1e21_V_per_m2": -1.85, "asymmetry": 0.21, "Vzz_axis": "at 59° to its shortest bond (to Si)", "isotope": "61Ni", "quadrupole_coupling_size_MHz": 7.25, "highest_NQR_line_MHz": 3.65}, "Si": {"Vzz_1e21_V_per_m2": -0.45, "asymmetry": 0.0}}}, "structure": {"cell": {"a": 4.819, "c": 11.47}, "sites": [["Ta", "6c", 0, 0, 0.3753], ["Ni", "9d", 0.5, 0, 0.5], ["Si", "3a", 0, 0, 0]], "relaxed_in": "r²SCAN", "starting_structure": "a calculated one from the Alexandria database"}, "ground_state": {"method": "r²SCAN", "program": "our DFT code", "energy_above_hull_meV_per_atom": 14, "magnetic_order": "ferromagnetic"}, "notes_on_the_results": {"notes": ["By Löwdin's projections, Ni's d orbitals hold 8.75 electrons, and dxy + dx²−y² − (dxz + dyz)/2 − dz² is −0.03, with z along the axis of Vzz. These counts move charge from anions to cations, so they compare only between sites with like neighbours, and to about 0.03 electron. A positive imbalance makes Vzz more positive, but uneven p orbitals, which aren't counted, often outweigh it.", "At Ta and Si, a coarser mesh of k-points may change the gradient by up to a quarter, or by 0.04 × 10²¹ V/m² where it is small."]}, "run_times": {"this_property": ["Our DFT code, r²SCAN single point with electric field gradients, 2 runs (6 atoms, spin-polarised): 46 s (2,646 k-points) and 52 s (17×17×17 k-mesh) on 16 vCPUs (Intel Xeon).", "Our DFT code, r²SCAN single point (6 atoms, 11×11×11 k-mesh, spin-polarised): 83 s on 4 vCPUs (Intel Xeon).", "Together these used 32 vCPU-minutes."]}}